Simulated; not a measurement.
{"formula": "Ag15InSn4", "space_group": "P4/mmm", "property": "Bader charges", "method": {"name": "r²SCAN, with Bader's analysis of the density", "program": "our DFT code", "known_error": "In our tests on over 100 crystals, our DFT code's and VASP's mean charges of an element differed by 0.01 e in the median, and by about 0.3 e at most, in perchlorates, where our DFT code's match a calculation with all the electrons."}, "notes": ["A Bader charge is not an oxidation state: in a salt it's usually smaller, and in an alloy it also counts how the atoms share the space.", "Our own script averages the atoms' charges, and gives any maximum of the density on a bond between two like atoms of a non-metal or metalloid to those atoms.", "Electrons between the atoms, as in an electride, count as an atom's unless the density has a maximum there.", "The values leave out spin–orbit coupling.", "The remaining notes are on the crystal's structure and ground state.", "r²SCAN puts grey tin, the reference for Sn, about 0.1 eV per atom too far below white tin, the metal (against the real difference in Mehl et al., arXiv:2010.07168). So a metal's formation energy can be about 0.1 eV too high for each Sn atom, as our fit to measured intermetallics also finds, with a wide scatter. That changes its energy above the hull only where elemental Sn is a competing phase."], "values": {"mean_charges_e": {"Ag": -0.1, "In": 0.43, "Sn": 0.25}, "mean_basin_volumes_Å3": {"Ag": 18.3, "In": 18.5, "Sn": 20.7}}, "structure": {"cell": {"a": 4.216, "c": 21.106}, "sites": [["Ag", "1a", 0, 0, 0], ["Ag", "2e", 0, 0.5, 0.5], ["Ag", "2g", 0, 0, 0.199], ["Ag", "2g", 0, 0, 0.3995], ["Ag", "4i", 0, 0.5, 0.0985], ["Ag", "4i", 0, 0.5, 0.2992], ["In", "1c", 0.5, 0.5, 0], ["Sn", "2h", 0.5, 0.5, 0.199], ["Sn", "2h", 0.5, 0.5, 0.3996]], "relaxed_in": "r²SCAN", "starting_structure": "a calculated one from the Alexandria database"}, "ground_state": {"method": "r²SCAN", "program": "our DFT code", "energy_above_hull_meV_per_atom": 40, "magnetic_order": "none"}, "run_times": {"this_property": ["Our DFT code, r²SCAN single point with Bader charges (20 atoms, 576 k-points): 59 s on 16 vCPUs (Intel Xeon)."]}}